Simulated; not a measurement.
{"formula": "Co4AuSe8", "space_group": "F-43m", "property": "optical response and colour of a metal", "method": {"name": "r²SCAN", "program": "dft", "known_error": "In our tests on 21 metals, its reflectance near 633 nm missed the measured one by 4 percentage points in the median, but by 19 to 28 in copper, TiN and AuAl₂, and in an earlier test by 38 in VN."}, "notes": ["The spectrum is that of independent particles, without local fields or spin–orbit coupling. The free electrons' damping isn't calculated, but taken as 0.1 eV. The transitions between bands are smeared by 0.1 eV, and their lifetimes, which would smooth peaks and dips, are left out.", "A reflectance is a flat surface's at normal incidence, and the colour is that of its mirror reflection in daylight. They and ε are means over polarisations. The film is free-standing and has that mean ε, and the sunlight is AM1.5G. The sphere is far smaller than the wavelength, and a value for a range is a mean over photon energy. The dip is the lowest clear local minimum from 390 to 750 nm, and its place is only rough.", "The lowest plasmon is taken as the first energy at which ε₁ rises through zero with an ε₂ under 2, or under 5 if that zero is sharp. The strongest peak of energy loss can lie far higher. Over 8 eV ε₁ often grazes zero, so the plasmon can be many eV wide, and another zero could have counted. Its energy hasn't been tested against measurement."], "values": {"unscreened_plasma_energy_of_free_electrons_eV": 2.58, "lowest_plasmon_eV": 20.43, "interband_onset_eV": null, "reflectance_percent": {"450 nm": 42, "550 nm": 44, "633 nm": 41, "650 nm": 42}, "permittivity_at_633_nm": {"ε1": 5.0, "ε2": 13}, "dip_in_reflectance": {"wavelength_nm": 740, "reflectance_percent": 40}, "interband_ε2": {"0.5 eV": 29, "0.75 eV": 44, "1 eV": 14, "1.25 eV": 15, "1.5 eV": 14, "2 eV": 12, "3 eV": 9.8, "5 eV": 4.8}, "colour_CIELAB": {"L*": 72, "a*": -3, "b*": 0, "C*": 3}, "sunlight_absorbed_by_an_opaque_piece_percent": 54, "daylight_through_a_10_nm_film_percent": 32, "absorption_of_a_small_sphere_in_water_um2_per_um3": {"400 to 700 nm": 18, "700 to 1350 nm": 8.2}, "mean_interband_ε2_from_800_to_2500_nm": 22}, "structure": {"cell": {"a": 10.058}, "sites": [["Co", "16e", 0.3782, 0.3782, 0.3782], ["Au", "4a", 0, 0, 0], ["Se", "16e", 0.1418, 0.1418, 0.1418], ["Se", "16e", 0.612, 0.612, 0.612]], "relaxed_in": "r²SCAN", "starting_structure": "a calculated one from the Alexandria database"}, "ground_state": {"method": "r²SCAN", "program": "dft", "energy_above_hull_meV_per_atom": 47, "magnetic_order": "none"}, "notes_on_the_results": {"notes": ["The mean ε₁ first rises through zero at 0.51 eV, but with an ε₂ of 34 that is too damped to count as a plasmon. The lowest zero that is sharp, or has little loss, is the plasmon at 20.43 eV.", "Up to 8 eV, the mean ε₂ of the transitions between bands has local peaks of 44 at 0.7 eV, 17 at 1.4 eV and 10 at 3.7 eV. It is already over 1 at 0.3 eV, the lowest energy that is looked at, so no onset is given. A clear window, in which it stays under 1 just above the plasmon, is looked for only where the plasmon lies under 5 eV.", "Between 0.5 and 5 eV, a small sphere of it in water absorbs with its most prominent peak at 4.90 eV, where its cross-section for each volume is 77 μm² per μm³ and ε is −0.69 + 5.3i. The sphere's plasmon needs ε₁ near −3.5 and a small ε₂."]}, "run_times": {"this_property": ["r²SCAN single point with independent-particle optics (13 atoms, 6×6×6 k-mesh, 203 bands, k·p interpolation between the k-points): 2.2 min on 4 vCPUs (Intel Xeon)."]}}